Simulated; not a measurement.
{"formula": "MnNiPd3", "space_group": "Cmcm", "property": "altermagnetism and spin splitting", "method": {"name": "r²SCAN", "program": "dft", "known_error": "Its classing of a given order agreed with a second analysis for all 137 antiferromagnets in our tests, so it is as sure as the calculated order and structure."}, "notes": ["In the calculated order, spins are parallel out to 2.75 Å, and opposed in all of the Mn–Ni pairs at 3.64 Å and in none of the Mn–Mn pairs at 3.90 Å. The real crystal's pattern can be another.", "The remaining notes are on the crystal's structure and ground state.", "r²SCAN can give a metal moments that are too large, or that the real one lacks, and can choose the wrong order."], "structure": {"cell": {"a": 3.895, "b": 18.463, "c": 3.895}, "sites": [["Mn", "4c", 0, 0.1513, 0.25], ["Ni", "4c", 0, 0.3484, 0.25], ["Pd", "4c", 0, 0.5545, 0.25], ["Pd", "4c", 0, 0.7501, 0.25], ["Pd", "4c", 0, 0.9445, 0.25]], "relaxed_in": "r²SCAN", "starting_structure": "a calculated one from the Alexandria database"}, "values": {"is_altermagnet": false, "largest_spin_moment_within_a_sphere_μB": 4.01}, "ground_state": {"method": "r²SCAN", "program": "dft", "energy_above_hull_meV_per_atom": 47, "magnetic_order": "antiferromagnetic"}, "notes_on_the_results": {"notes": ["It isn't an altermagnet, since a translation takes one spin's atoms to the other's, which makes the two spins' bands the same at every k-point. None of the orders that were searched is one."]}}